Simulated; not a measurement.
{"series": "Responses to fields and strains: AlN with n Ca on cation sites and n Ti on cation sites, in a cell of 48 formula units, as a film at -3% strain", "what_changes": "the number n", "about": "These values are gathered from the members' own records, and the series may have further members that aren't given here. A pair of members is compared in the methods that have both. The methods disagree on it if two put it in opposite orders, each by more than any stated margin, and it's otherwise too close to tell if one is within that margin. Signs are counted likewise. A percentage is null where the mean size is within the margin. Agreement between methods doesn't show that they're right.", "quantities": [{"quantity": "the wurtzite phase's static permittivity along c", "methods_and_checks": ["DFT, for one domain at 0 K, from structures that the learned potential PET-MAD proposed. Each functional has its own relaxations. Against measurements, the static permittivity of stress-free cells in r²SCAN+rVV10 had errors of −35 to +15% (9 values) in AlN and its alloys."], "members": [{"member": "n = 0 (Al48N48)", "r²SCAN+rVV10": 8.66, "r²SCAN": 8.69, "PBEsol": 9.24, "LDA": 9.0}, {"member": "n = 4 (Al40Ca4Ti4N48)", "r²SCAN+rVV10": 10.78, "r²SCAN": 10.85, "PBEsol": 11.57, "LDA": 11.29}, {"member": "n = 8 (Al32Ca8Ti8N48)", "r²SCAN+rVV10": 11.92, "r²SCAN": 12.06, "PBEsol": 12.73, "LDA": 12.43}], "agreement": {"margin": 0.05, "all methods": {"on_each_member's_sign": {"agree": 3, "disagree": 0}, "on_each_pair's_order": {"agree": 3, "disagree": 0}}, "r²SCAN against r²SCAN+rVV10": {"on_each_member's_sign": {"agree": 3, "disagree": 0}, "on_each_pair's_order": {"agree": 3, "disagree": 0}, "mean_difference": 0.08, "mean_absolute_difference_as_percent_of_the_mean_size": 0.8, "mean_absolute_difference_in_changes_between_members_as_percent_of_their_mean_size": 3.4}, "PBEsol against r²SCAN+rVV10": {"on_each_member's_sign": {"agree": 3, "disagree": 0}, "on_each_pair's_order": {"agree": 3, "disagree": 0}, "mean_difference": 0.727, "mean_absolute_difference_as_percent_of_the_mean_size": 7.0, "mean_absolute_difference_in_changes_between_members_as_percent_of_their_mean_size": 7.1}, "LDA against r²SCAN+rVV10": {"on_each_member's_sign": {"agree": 3, "disagree": 0}, "on_each_pair's_order": {"agree": 3, "disagree": 0}, "mean_difference": 0.453, "mean_absolute_difference_as_percent_of_the_mean_size": 4.3, "mean_absolute_difference_in_changes_between_members_as_percent_of_their_mean_size": 5.2}}}, {"quantity": "the wurtzite phase's e33, in C/m²", "methods_and_checks": ["DFT, for one domain at 0 K, from structures that the learned potential PET-MAD proposed. Each functional has its own relaxations. Against measurements, the constants e of stress-free cells in r²SCAN+rVV10 had errors of −13 to +24% (14 values) in AlN and its alloys."], "members": [{"member": "n = 0 (Al48N48)", "r²SCAN+rVV10": 1.03, "r²SCAN": 0.98, "PBEsol": 1.08, "LDA": 1.14}, {"member": "n = 4 (Al40Ca4Ti4N48)", "r²SCAN+rVV10": 1.04, "r²SCAN": 1.0, "PBEsol": 1.12, "LDA": 1.18}, {"member": "n = 8 (Al32Ca8Ti8N48)", "r²SCAN+rVV10": 0.95, "r²SCAN": 0.86, "PBEsol": 1.02, "LDA": 1.12}], "agreement": {"margin": 0.015, "all methods": {"on_each_member's_sign": {"agree": 3, "disagree": 0}, "on_each_pair's_order": {"agree": 2, "disagree": 0, "too_close_to_tell": 1}}, "r²SCAN against r²SCAN+rVV10": {"on_each_member's_sign": {"agree": 3, "disagree": 0}, "on_each_pair's_order": {"agree": 2, "disagree": 0, "too_close_to_tell": 1}, "mean_difference": -0.06, "mean_absolute_difference_as_percent_of_the_mean_size": 6.0, "mean_absolute_difference_in_changes_between_members_as_percent_of_their_mean_size": 55.6}, "PBEsol against r²SCAN+rVV10": {"on_each_member's_sign": {"agree": 3, "disagree": 0}, "on_each_pair's_order": {"agree": 2, "disagree": 0, "too_close_to_tell": 1}, "mean_difference": 0.0667, "mean_absolute_difference_as_percent_of_the_mean_size": 6.6, "mean_absolute_difference_in_changes_between_members_as_percent_of_their_mean_size": 33.3}, "LDA against r²SCAN+rVV10": {"on_each_member's_sign": {"agree": 3, "disagree": 0}, "on_each_pair's_order": {"agree": 2, "disagree": 0, "too_close_to_tell": 1}, "mean_difference": 0.14, "mean_absolute_difference_as_percent_of_the_mean_size": 13.9, "mean_absolute_difference_in_changes_between_members_as_percent_of_their_mean_size": 66.7}}}, {"quantity": "the wurtzite phase's d33 with its plane clamped, in pm/V", "methods_and_checks": ["DFT, for one domain at 0 K, from structures that the learned potential PET-MAD proposed. Each functional has its own relaxations. Against measurements, the constants d of stress-free cells in r²SCAN+rVV10 had errors of −22 to +28% (9 values) in AlN and its alloys."], "members": [{"member": "n = 0 (Al48N48)", "r²SCAN+rVV10": 2.17, "r²SCAN": 2.08, "PBEsol": 2.45, "LDA": 2.47}, {"member": "n = 4 (Al40Ca4Ti4N48)", "r²SCAN+rVV10": 2.8, "r²SCAN": 2.7, "PBEsol": 3.24, "LDA": 3.27}, {"member": "n = 8 (Al32Ca8Ti8N48)", "r²SCAN+rVV10": 3.11, "r²SCAN": 2.86, "PBEsol": 3.57, "LDA": 3.77}], "agreement": {"margin": 0.05, "all methods": {"on_each_member's_sign": {"agree": 3, "disagree": 0}, "on_each_pair's_order": {"agree": 3, "disagree": 0}}, "r²SCAN against r²SCAN+rVV10": {"on_each_member's_sign": {"agree": 3, "disagree": 0}, "on_each_pair's_order": {"agree": 3, "disagree": 0}, "mean_difference": -0.147, "mean_absolute_difference_as_percent_of_the_mean_size": 5.4, "mean_absolute_difference_in_changes_between_members_as_percent_of_their_mean_size": 17.0}, "PBEsol against r²SCAN+rVV10": {"on_each_member's_sign": {"agree": 3, "disagree": 0}, "on_each_pair's_order": {"agree": 3, "disagree": 0}, "mean_difference": 0.393, "mean_absolute_difference_as_percent_of_the_mean_size": 14.6, "mean_absolute_difference_in_changes_between_members_as_percent_of_their_mean_size": 19.1}, "LDA against r²SCAN+rVV10": {"on_each_member's_sign": {"agree": 3, "disagree": 0}, "on_each_pair's_order": {"agree": 3, "disagree": 0}, "mean_difference": 0.477, "mean_absolute_difference_as_percent_of_the_mean_size": 17.7, "mean_absolute_difference_in_changes_between_members_as_percent_of_their_mean_size": 38.3}}}, {"quantity": "the wurtzite phase's thickness coupling kt², in %", "methods_and_checks": ["DFT, for one domain at 0 K, from structures that the learned potential PET-MAD proposed. Each functional has its own relaxations. Against measurements, the coupling of stress-free cells in r²SCAN+rVV10 had errors of −4 to +94% (7 values) in AlN and its alloys."], "members": [{"member": "n = 0 (Al48N48)", "r²SCAN+rVV10": 2.8, "r²SCAN": 2.6, "PBEsol": 3.1, "LDA": 3.4}, {"member": "n = 4 (Al40Ca4Ti4N48)", "r²SCAN+rVV10": 3.0, "r²SCAN": 2.7, "PBEsol": 3.4, "LDA": 3.7}, {"member": "n = 8 (Al32Ca8Ti8N48)", "r²SCAN+rVV10": 2.7, "r²SCAN": 2.3, "PBEsol": 3.1, "LDA": 3.7}], "agreement": {"margin": 0.15, "all methods": {"on_each_member's_sign": {"agree": 3, "disagree": 0}, "on_each_pair's_order": {"agree": 0, "disagree": 1, "too_close_to_tell": 2}}, "r²SCAN against r²SCAN+rVV10": {"on_each_member's_sign": {"agree": 3, "disagree": 0}, "on_each_pair's_order": {"agree": 1, "disagree": 0, "too_close_to_tell": 2}, "mean_difference": -0.3, "mean_absolute_difference_as_percent_of_the_mean_size": 10.6, "mean_absolute_difference_in_changes_between_members_as_percent_of_their_mean_size": 66.7}, "PBEsol against r²SCAN+rVV10": {"on_each_member's_sign": {"agree": 3, "disagree": 0}, "on_each_pair's_order": {"agree": 2, "disagree": 0, "too_close_to_tell": 1}, "mean_difference": 0.367, "mean_absolute_difference_as_percent_of_the_mean_size": 12.9, "mean_absolute_difference_in_changes_between_members_as_percent_of_their_mean_size": 33.3}, "LDA against r²SCAN+rVV10": {"on_each_member's_sign": {"agree": 3, "disagree": 0}, "on_each_pair's_order": {"agree": 1, "disagree": 0, "too_close_to_tell": 2}, "mean_difference": 0.767, "mean_absolute_difference_as_percent_of_the_mean_size": 27.1, "mean_absolute_difference_in_changes_between_members_as_percent_of_their_mean_size": 133.3}}}, {"quantity": "the wurtzite phase's C33, in GPa", "methods_and_checks": ["DFT, for one domain at 0 K, from structures that the learned potential PET-MAD proposed. Each functional has its own relaxations. Against measurements, the stiffness of stress-free cells in r²SCAN+rVV10 had errors of −16 to +14% (19 values) in AlN and its alloys."], "members": [{"member": "n = 0 (Al48N48)", "r²SCAN+rVV10": 475.0, "r²SCAN": 473.0, "PBEsol": 441.0, "LDA": 463.0}, {"member": "n = 4 (Al40Ca4Ti4N48)", "r²SCAN+rVV10": 372.0, "r²SCAN": 371.0, "PBEsol": 346.0, "LDA": 362.0}, {"member": "n = 8 (Al32Ca8Ti8N48)", "r²SCAN+rVV10": 305.0, "r²SCAN": 303.0, "PBEsol": 284.0, "LDA": 297.0}], "agreement": {"margin": 1.5, "all methods": {"on_each_member's_sign": {"agree": 3, "disagree": 0}, "on_each_pair's_order": {"agree": 3, "disagree": 0}}, "r²SCAN against r²SCAN+rVV10": {"on_each_member's_sign": {"agree": 3, "disagree": 0}, "on_each_pair's_order": {"agree": 3, "disagree": 0}, "mean_difference": -1.67, "mean_absolute_difference_as_percent_of_the_mean_size": 0.4, "mean_absolute_difference_in_changes_between_members_as_percent_of_their_mean_size": 0.6}, "PBEsol against r²SCAN+rVV10": {"on_each_member's_sign": {"agree": 3, "disagree": 0}, "on_each_pair's_order": {"agree": 3, "disagree": 0}, "mean_difference": -27.0, "mean_absolute_difference_as_percent_of_the_mean_size": 7.0, "mean_absolute_difference_in_changes_between_members_as_percent_of_their_mean_size": 7.6}, "LDA against r²SCAN+rVV10": {"on_each_member's_sign": {"agree": 3, "disagree": 0}, "on_each_pair's_order": {"agree": 3, "disagree": 0}, "mean_difference": -10.0, "mean_absolute_difference_as_percent_of_the_mean_size": 2.6, "mean_absolute_difference_in_changes_between_members_as_percent_of_their_mean_size": 2.4}}}]}